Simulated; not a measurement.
{"formula": "Ge8Te7Se", "space_group": "R3m", "property": "point defect", "of": {"defect": "As on Ge's site", "site": ["Ge", "3a", 0, 0, 0.4993]}, "method": {"name": "HSE06 supercell at one k-point, with the atoms held where r²SCAN+rVV10 left them after a search in PBEsol, and corrected for its size", "program": "VASP 6.6.1, with our DFT code for the band gap and the permittivities, and pydefect 0.10.1 for the correction", "known_error": "Twenty donors' levels were 0.13 eV from measured ones on average, but the eight deeper than 0.1 eV were 0.3 off and the worst 1.2."}, "notes": ["Only the nearest neighbours are listed, so longer bonds may be left out."], "caution": "Some of these results are doubtful; see the notes after them.", "structure": {"cell": {"a": 8.284, "c": 21.624}, "sites": [["Ge", "3a", 0, 0, 0], ["Ge", "3a", 0, 0, 0.4993], ["Ge", "9b", 0.1585, 0.8415, 0.8318], ["Ge", "9b", 0.1654, 0.8346, 0.334], ["Te", "3a", 0, 0, 0.2663], ["Te", "9b", 0.1665, 0.8335, 0.0991], ["Te", "9b", 0.1666, 0.8334, 0.5991], ["Se", "3a", 0, 0, 0.7716]], "relaxed_in": "r²SCAN+rVV10", "starting_structure": "an ordered model of a disordered alloy, made by putting other elements into a structure from the Materials Project or the Crystallography Open Database and relaxing it with the learned potential PET-OMat"}, "values": {"host_band_gap_eV": 0.62}, "ground_state": {"method": "r²SCAN+rVV10", "program": "our DFT code", "energy_above_hull_meV_per_atom": 37, "magnetic_order": "none"}, "notes_on_the_results": {"notes": ["Charges from +1 to −1 were calculated, in a supercell of 64 atoms whose images lie 12.0 Å apart. There, at one mean-value k-point, away from Γ, VASP relaxed twelve defect structures with PBEsol, and then, with r²SCAN+rVV10, the best at each charge that the defect held. A relaxation stops, often at its first step in the second functional, once it is predicted to gain under 4 meV more in the first or 8 meV in the second, and that gain is counted. One that runs out of steps may have up to 50 meV left. The size correction (after Kumagai and Oba) uses a static permittivity of 32 to 88 by axis, from our DFT code's perturbation theory with r²SCAN. That functional gives this crystal a direct gap of only 0.50 eV, so the permittivity is a rough one, from a coarse k-mesh that avoids the points of high symmetry. Of three sites it is on the one that is lowest at a charge of +1, by 0.05 and 0.12 eV in PBEsol. Its other charges were started only there, and on another site its levels may differ. Of the four sites that Ge has, only three were calculated.", "VASP then ran HSE06 on three of the defect's structures and on the perfect cell, with the atoms held. Those are the states that were stable in r²SCAN or might become so, and the hybrid hasn't tested any other charge. The valence-band top is the perfect cell's highest level, moved by r²SCAN's step from its k-point to the true top, and the gap of 0.6 eV is HSE06's by our DFT code. These values leave out spin–orbit coupling, which narrows the ground state's gap by 0.08 eV.", "A carrier that is widely spread in r²SCAN isn't shown to be localised in the hybrid. In so small a cell its exchange with itself and the size correction then make its level too deep, so that isn't settled.", "As the Fermi level rises through the gap, the defect's charge goes from +1 to 0. (+1/0) isn't settled, and came out 0.60 eV above the valence-band top and 0.03 eV below the conduction-band bottom. No negative state was found to be stable in the gap (though the crossing (0/−1) lies only 0.16 eV inside the conduction band).", "Counting from the valence-band top, the study from r²SCAN+rVV10's energies, in the same gap, has (+1/0) at 0.59 eV.", "At a charge of +1, it has 6 Te at 2.67 to 3.38 Å, where Ge had 6 Te at 2.80 to 3.22 Å. At a charge of 0, with one unpaired electron and 36% of the atoms' spin on one As, it has 6 Te at 2.68 to 3.36 Å, where Ge had 6 Te at 2.80 to 3.22 Å.", "The remaining notes are on the crystal's structure and ground state.", "In r²SCAN+rVV10, a gap as narrow as this crystal's is often half the real one, or less."]}, "run_times": {"this_property": ["Our DFT code, r²SCAN single point (16 atoms, 3×3×3 k-mesh): 13 s on 4 vCPUs (Intel Xeon 6975P-C).", "Our DFT code, r²SCAN single point (16 atoms, 98 k-points): 8 s on 16 vCPUs (AMD EPYC).", "Our DFT code, r²SCAN single point with band energies (16 atoms, 4×4×4 k-mesh, bands at 51 k-points): 17 s on 16 vCPUs (AMD EPYC).", "Our DFT code, r²SCAN single point with band energies, 4 runs (16 atoms, 4×4×4 k-mesh): from 19 s (bands at 4 k-points) to 55 s (bands at 25 k-points) on 4 vCPUs (Intel Xeon), summing to 2.6 min.", "Our DFT code, HSE06 single point with band energies (16 atoms, 50 k-points, bands at 3 k-points): 10 min on 16 vCPUs (Intel Xeon).", "Our DFT code, r²SCAN DFPT permittivity and Born charges with their ground state (16 atoms, 25 k-points): 45 min on 4 vCPUs (Intel Xeon Platinum 8488C).", "Our DFT code, r²SCAN DFPT Γ-point phonons with their ground state (16 atoms, 25 k-points): 39 min on 16 vCPUs (Intel Xeon).", "pydefect, finite-size charge corrections, 13 runs: 2 to 3 s each on 4 vCPUs, summing to 34 s.", "Its runs, timed or not, include those on the perfect crystal, and the semilocal search for the defect's structures."]}}